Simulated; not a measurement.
{"formula": "Co2FeSnO6", "space_group": "R3", "property": "magnetic ordering temperature, exchange couplings and magnons", "method": {"name": "r²SCAN linear response, with a classical Monte Carlo", "program": "The DFT code and UppASD 6.0.2", "known_error": "On insulators it came within a fifth of the measured ordering temperature for 10 of 16 in our first test, but within a quarter for only 3 of 11 in a second, where it gave 0.5 to 5 times the measured one."}, "notes": ["The spins are turned slightly, with all the electrons free to relax, and the energy is mapped on E = −Σ J e·e over pairs of unit vectors, so a positive J favours parallel spins.", "In a ferrimagnet the Curie–Weiss temperature describes only the susceptibility far above the transition, and says little about the transition itself.", "The response is on a k-mesh of 343 points, with 112 empty bands and a smearing of 0.05 eV.", "The response leaves out the U with which the crystal was relaxed.", "The Curie–Weiss temperature is much rougher than an ordering temperature, and can have the wrong sign where couplings compete.", "A coupling's neighbours are the number of such pairs that an atom of its first site has, on average.", "For Cr, Mn, Fe and Ni, r²SCAN's couplings are about 1.1 to 1.7 times too strong (judging by Alaei et al., arXiv:2504.15764). Classical spins order too low, which partly hides that in the temperature.", "An element's sites are numbered as they come in the structure.", "The values leave out spin–orbit coupling.", "The remaining notes are on the crystal's structure and ground state.", "In our tests on oxides, the gap in r²SCAN with a U missed measured ones by 0.5 eV on average, and was about as often too wide as too narrow.", "r²SCAN+U can choose the wrong magnetic order, or give one to a crystal that really has none."], "structure": {"cell": {"a": 5.094, "c": 13.772}, "sites": [["Co", "3a", 0, 0, 0], ["Co", "3a", 0, 0, 0.4843], ["Fe", "3a", 0, 0, 0.6951], ["Sn", "3a", 0, 0, 0.2019], ["O", "9b", 0.0125, 0.3677, 0.2622], ["O", "9b", 0.0435, 0.6731, 0.7565]], "relaxed_in": "r²SCAN+U (U = 2.3 eV on Co and 2.5 eV on Fe)", "starting_structure": "a calculated one from the Alexandria database"}, "values": {"curie_temperature_K": 184, "mean_field_temperature_K": 262, "curie_weiss_temperature_K": -198, "model_keeps_the_order": true, "magnon_bandwidth_meV": 60, "spin_wave_stiffness_meV_Å2": 340, "exchange_stiffness_pJ_per_m": 2.6, "mean_spins_with_what_they_induce_μB": {"Co2": 2.89, "Fe": 4.88}, "chief_couplings": [{"pair": "Co2–Fe", "distance_Å": 2.9, "neighbours": 1, "spins": "opposed", "J_meV": 0.03}, {"pair": "Co2–Fe", "distance_Å": 3.39, "neighbours": 3, "spins": "opposed", "J_meV": -17.0}, {"pair": "Co2–Fe", "distance_Å": 5.86, "neighbours": 3, "spins": "opposed", "J_meV": -1.0}, {"pair": "Co2–Fe", "distance_Å": 5.86, "neighbours": 3, "spins": "opposed", "J_meV": 0.0}, {"pair": "Co2–Fe", "distance_Å": 6.12, "neighbours": 3, "spins": "opposed", "J_meV": -0.9}, {"pair": "Co2–Co2", "distance_Å": 5.09, "neighbours": 6, "spins": "parallel", "J_meV": 1.4}, {"pair": "Co2–Co2", "distance_Å": 5.45, "neighbours": 6, "spins": "parallel", "J_meV": 1.3}, {"pair": "Co2–Co2", "distance_Å": 7.46, "neighbours": 6, "spins": "parallel", "J_meV": 1.1}, {"pair": "Fe–Fe", "distance_Å": 5.09, "neighbours": 6, "spins": "parallel", "J_meV": -0.9}]}, "ground_state": {"method": "r²SCAN+U", "program": "dft", "energy_above_hull_meV_per_atom": 84, "magnetic_order": "ferrimagnetic"}, "notes_on_the_results": {"notes": ["In this calculation it is an insulator.", "All of one atom's couplings add up to: Co2 +81.1, Fe +50.5 meV. In such a sum each counts as positive where it favours this order. The model fades them out between 7 and 14 Å, and each sum is of the faded ones, though the chief couplings are given whole. In the model, parallel spins lie 58 meV per spin above this order, with the structure held.", "In the model this order is stable against every small turn, so no spiral, canting or other order lies lower.", "The magnons are from linear spin-wave theory without anisotropy. Their stiffness is the geometric mean of three principal values that run from 220 to 420 meV Å².", "With the same couplings, quantum spins that all had one S would have mean-field and Curie–Weiss temperatures (S + 1)/S times as large as these classical ones. But the model's moments differ in size, and if the real spins do too, no such factor holds."]}, "run_times": {"this_property": ["r²SCAN single point (10 atoms, 162 k-points, spin-polarised, light settings): 27 s on 4 vCPUs (AMD EPYC).", "r²SCAN single point with exchange couplings (10 atoms, 7×7×7 k-mesh, spin-polarised): 7.4 min on 16 vCPUs (AMD EPYC).", "UppASD, classical Heisenberg Monte Carlo temperature scan with the model's ground state and spin waves (2 spins and 229 couplings per cell, supercells of some thousands of spins): 21 s on 16 vCPUs (AMD EPYC).", "Together these used 2.1 vCPU-hours."]}}